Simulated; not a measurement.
{"formula": "VO(SO4)·5H2O", "space_group": "Pmn2_1", "property": "Bader charges", "method": {"name": "r²SCAN+U+rVV10 (U = 1 eV on V), with Bader's analysis of the density", "program": "our DFT code", "known_error": "In our tests on over 100 crystals, our DFT code's and VASP's mean charges of an element differed by 0.01 e in the median, and by about 0.3 e at most, in perchlorates, where our DFT code's match a calculation with all the electrons."}, "notes": ["Sites are numbered by element in the order of the structure's list, and are given only where an element's atoms differ by 0.05 e or more.", "A Bader charge is not an oxidation state: in a salt it's usually smaller, and in an alloy it also counts how the atoms share the space.", "Our own script averages the atoms' charges, and gives any maximum of the density on a bond between two like atoms of a non-metal or metalloid to those atoms.", "The remaining notes are on the crystal's structure and ground state.", "r²SCAN+U+rVV10 can choose the wrong magnetic order, or give one to a crystal that really has none.", "A U can give moments to a compound with one d electron that really has none, as it does the metal SrVO₃, and VO₂, whose ions really pair."], "caution": "The crystal's structure or ground state is in some doubt; see the notes after the results.", "structure": {"cell": {"a": 7.227, "b": 9.188, "c": 5.984}, "sites": [["V", "2a", 0, 0.2135, -0.0122], ["H", "4b", 0.1084, 0.3193, 0.4061], ["H", "4b", 0.1562, 0.989, 0.1863], ["H", "4b", 0.1783, 0.4658, 0.989], ["H", "4b", 0.19, 0.8821, 0.6889], ["H", "4b", 0.2378, 0.6396, 0.3048], ["S", "2a", 0, 0.741, 0.0248], ["O", "2a", 0, 0.1628, 0.7338], ["O", "2a", 0, 0.3332, 0.3114], ["O", "2a", 0, 0.8193, 0.8099], ["O", "2a", 0, 0.8418, 0.2163], ["O", "4b", 0.1676, 0.6466, 0.0387], ["O", "4b", 0.1935, 0.0824, 0.1209], ["O", "4b", 0.2058, 0.3631, 0.9552]], "relaxed_in": "r²SCAN+U+rVV10 (U = 1 eV on V)", "starting_structure": "a calculated one from the Materials Project"}, "values": {"mean_charges_e": {"V": 2.17, "H": 0.65, "S": 4.08, "O": -1.28}, "charges_of_unlike_sites_e": {"O1": -0.82, "O2": -1.26, "O3": -1.41, "O4": -1.41, "O5": -1.42, "O6": -1.27, "O7": -1.25}, "mean_basin_volumes_Å3": {"V": 7.5, "H": 1.6, "S": 3.6, "O": 16.7}}, "ground_state": {"method": "r²SCAN+U+rVV10", "program": "our DFT code", "energy_above_hull_meV_per_atom": 1, "magnetic_order": "ferromagnetic", "kind_of_order_is_decided_in_this_method": false}, "notes_on_the_results": {"notes": ["The basins leave out 2% of the cell, where the density is under 0.001 electrons per bohr³.", "The remaining notes are on the crystal's structure and ground state.", "The magnetic order is undecided, since the lowest states are too close to rank with confidence."]}, "run_times": {"this_property": ["Our DFT code, r²SCAN+U+rVV10 single point with Bader charges (44 atoms, 96 k-points, spin-polarised): 78 s on 16 vCPUs (AMD EPYC)."]}}